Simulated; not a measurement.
{"formula": "TiTaMnCo", "space_group": "F-43m", "property": "Bader charges", "method": {"name": "r²SCAN, with Bader's analysis of the density", "program": "our DFT code", "known_error": "In our tests on over 100 crystals, our DFT code's and VASP's mean charges of an element differed by 0.01 e in the median, and by about 0.3 e at most, in perchlorates, where our DFT code's match a calculation with all the electrons."}, "notes": ["A Bader charge is not an oxidation state: in a salt it's usually smaller, and in an alloy it also counts how the atoms share the space.", "Our own script averages the atoms' charges, and gives any maximum of the density on a bond between two like atoms of a non-metal or metalloid to those atoms.", "Electrons between the atoms, as in an electride, count as an atom's unless the density has a maximum there.", "The values leave out spin–orbit coupling.", "The remaining notes are on the crystal's structure and ground state.", "r²SCAN puts the magnetic metals Cr, Fe and Co too low in energy beside many of their compounds, so one that has been made can seem unstable, most of all where that element is among its competing phases.", "r²SCAN can give a metal moments that are too large, or that the real one lacks, and can choose the wrong order."], "values": {"mean_charges_e": {"Ti": 1.33, "Ta": 0.66, "Mn": -0.95, "Co": -1.04}, "mean_basin_volumes_Å3": {"Ti": 9.5, "Ta": 15.2, "Mn": 15.1, "Co": 14.8}}, "structure": {"cell": {"a": 6.026}, "sites": [["Ti", "4a", 0, 0, 0], ["Ta", "4b", 0.5, 0.5, 0.5], ["Mn", "4c", 0.25, 0.25, 0.25], ["Co", "4d", 0.75, 0.75, 0.75]], "relaxed_in": "r²SCAN", "starting_structure": "a calculated one from the Alexandria database"}, "ground_state": {"method": "r²SCAN", "program": "our DFT code", "energy_above_hull_meV_per_atom": 54, "magnetic_order": "ferromagnetic"}, "run_times": {"this_property": ["Our DFT code, r²SCAN single point with Bader charges (4 atoms, 16×16×16 k-mesh, spin-polarised): 1.7 min on 4 vCPUs (Intel Xeon)."]}}